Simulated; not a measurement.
{"formula": "La7AgBr12", "space_group": "R-3", "property": "magnetic ground state among collinear orders", "method": {"name": "r²SCAN+rVV10", "program": "dft", "known_error": "On oxides and halides that come out as metals without a U in our tests, it told rightly whether a magnet has a net moment or is an antiferromagnet in 25 of 44, and gave moments to 32 of 38 that have no magnetic order. Its competing phases and elements may have used any of our builds. Put on one zero, their energies agreed within 0.13 meV per atom in nine of ten, but about one magnetic run in fifty ended in another state."}, "notes": ["The moments are spins alone, and a site's is that within a sphere whose radius is about 0.4 of its atom's shortest bond.", "A label such as La1 counts that element's sites, in the structure's order.", "Without a U, r²SCAN+rVV10 can turn an insulating oxide or halide with moments into a metal.", "r²SCAN+rVV10 can give a metal moments that are too large, or that the real one lacks, and can choose the wrong order."], "caution": "Some of these results are doubtful; see the notes after them.", "values": {"magnetic_order": "antiferromagnetic", "kind_of_order_is_decided_in_this_method": true, "net_moment_μB_per_formula_unit": 0.0, "site_moments_μB": {"Ag": [0.06, -0.06], "La1": [0.46, -0.46], "La2": [0.11, -0.11]}, "list_of_orders": [{"order": "parallel spins", "energy_meV_per_magnetic_atom": 0}, {"order": "spins opposed in all of the La1–La1 pairs at 9.13 Å and 1/3 at 9.71 Å", "energy_meV_per_magnetic_atom": 1.2}, {"order": "spins opposed in all of the La1–La1 pairs at 9.13 Å and all at 9.71 Å", "energy_meV_per_magnetic_atom": 2.4}, {"order": "the ground state's order (spins opposed in none of the La1–La1 pairs at 9.13 Å and 2/3 at 9.71 Å)", "energy_meV_per_magnetic_atom": 5.9}]}, "structure": {"cell": {"a": 15.936, "c": 9.212}, "sites": [["Ag", "3a", 0, 0, 0], ["La", "3b", 0, 0, 0.5], ["La", "18f", 0.0457, 0.1705, 0.8021], ["Br", "18f", 0.0391, 0.5954, 0.6598], ["Br", "18f", 0.053, 0.198, 0.3557]], "relaxed_in": "r²SCAN+rVV10", "starting_structure": "a calculated one from the Alexandria database"}, "ground_state": {"method": "r²SCAN+rVV10", "program": "dft", "energy_above_hull_meV_per_atom": 66}, "notes_on_the_results": {"notes": ["By their coarse meshes of k-points, the list's energies can be several meV off.", "Spins are parallel out to 9.21 Å, and opposed in 2/3 of the La1–La1 pairs at 9.70 Å and in 2/3 at 11.06 Å. The spins form alternating (110) layers, 8.0 Å apart. With its spins parallel, the net moment is 3.00 μB per formula unit, which counts the spin outside the spheres too.", "This is the lowest state found from seven collinear starts. The list's distances and energies, per magnetic atom, are from rougher runs with fewer k-points, on the structure to which parallel spins first relaxed. With the two compared states relaxed and with the full k-points, this state lies 12.3 meV per magnetic atom below parallel spins. The list leaves out the state without moments, which lies at +458. The atoms that count as magnetic here are 1/7 of the La.", "Parallel spins gain 10.2 meV per magnetic atom on leaving the crystal's symmetry, under which the electrons share a degenerate level's orbitals equally. That comes from filling some of those orbitals rather than others, together with the distortion, and mostly from the filling if the atoms hardly move. The comparison of the orders allows for it.", "In its magnetic order, a distortion strains the crystal by up to 1.2% and shifts atoms by up to 0.05 Å, which is averaged out in the structure that is given."]}}